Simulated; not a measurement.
{"formula": "PbBeSiO4", "space_group": "Cm", "property": "relaxed structure and formation energy", "method": {"name": "r²SCAN", "program": "dft", "known_error": "On oxides and halides in our tests, it missed measured formation enthalpies by 0.07 eV per atom and volumes by 1% on average. Its competing phases and elements may have used any of our builds. Put on one zero, their energies agreed within 0.13 meV per atom in nine of ten, but about one magnetic run in fifty ended in another state."}, "notes": ["A learned potential took the relaxation's first steps, and DFT finished it. No distortion of lower symmetry was looked for, except any that an order of spins or orbitals brings, so the crystal may be unstable against one.", "The values with spin–orbit coupling rest on a further run, with no atom moved. All the others leave it out. In our tests on four compounds of Pb, formation energies lay 0.12 eV per atom below measured enthalpies on average without the coupling, and 0.03 below with it.", "The hull is built from a list of measured and predicted phases of these elements, in the same method. Most of those were relaxed by a learned potential and then loosely by DFT, which in a few left the potential's cell as it was.", "Without spin–orbit coupling, which lowers free atoms of Tl, Pb, Bi and Po, the cohesive energy is too high.", "A label such as O1 counts that element's sites, in the structure's order.", "The formation energy is relative to fcc Pb, hcp Be, diamond Si and O₂ molecules.", "The gap in r²SCAN is typically 20 to 30% too narrow, by our tests.", "With spin–orbit coupling a gap in r²SCAN is usually too narrow, so it needn't be nearer the real one than the gap without."], "values": {"formation_energy_eV_per_atom": -2.539, "energy_above_hull_meV_per_atom": 15, "cohesive_energy_eV_per_atom": 5.77, "band_gap_eV": 4.49, "gap_is_direct": false, "least_direct_gap_eV": 4.78, "density_g_per_cm3": 5.75, "volume_Å3_per_atom": 12.73, "magnetic_order": "none", "formation_energy_with_spin_orbit_eV_per_atom": -2.492, "band_gap_with_spin_orbit_eV": 4.07, "least_direct_gap_with_spin_orbit_eV": 4.28, "dimensions_of_bonding": 3, "is_polar": true, "nearest_neighbours_Å": {"Be–O": 1.61, "Si–O": 1.62, "Pb–O": 2.34}, "neighbours": {"Pb": "5 O (1 at 2.34, 2 at 2.45 and 2 at 2.79 Å) [2 more O at 3.05 Å]", "Be": "4 O (1 at 1.61, 1 at 1.62 and 2 at 1.64 Å) [BeO₄ tetrahedron, angles 102 to 112°]", "Si": "4 O (1 at 1.62, 2 at 1.63 and 1 at 1.65 Å) [SiO₄ tetrahedron]", "O1": "1 Be at 1.62 Å, 1 Si at 1.65 Å and 1 Pb at 2.34 Å", "O2": "1 Be at 1.61 Å, 1 Si at 1.62 Å and 2 Pb at 2.79 Å", "O3": "1 Si at 1.63 Å, 1 Be at 1.64 Å and 1 Pb at 2.45 Å"}, "shortest_distances_of_other_pairs_Å": {"Pb–Be": 2.95, "Be–Si": 2.96, "Pb–Si": 3.47}, "lowest_mixture_of_other_formulas": [{"formula": "PbSiO3", "space_group": "P2/c", "share_of_atoms": 0.714, "formation_energy_eV_per_atom": -2.371, "structure_is_from": "the Materials Project"}, {"formula": "BeO", "space_group": "P6_3mc", "share_of_atoms": 0.286, "formation_energy_eV_per_atom": -2.978, "structure_is_from": "the Materials Project"}], "energy_above_that_mixture_meV_per_atom": 6}, "structure": {"cell": {"a": 8.51, "b": 5.195, "c": 4.833, "beta": 123.51}, "sites": [["Pb", "2a", 0, 0, 0], ["Be", "2a", 0.2539, 0, 0.73], ["Si", "2a", 0.501, 0, 0.4768], ["O", "2a", 0.3035, 0, 0.1064], ["O", "2a", 0.4515, 0, 0.7567], ["O", "4b", 0.1215, 0.2442, 0.5128]], "relaxed_in": "r²SCAN", "before_relaxation": {"source": "a calculated one, made by putting other elements into a structure from the Materials Project or the Crystallography Open Database and relaxing it with the learned potential PET-OMat", "space_group": "Cm", "cell": {"a": 8.649, "b": 5.24, "c": 4.917, "beta": 123.9}, "sites": [["Pb", "2a", 0, 0, 0], ["Be", "2a", 0.2514, 0, 0.7275], ["Si", "2a", 0.4984, 0, 0.475], ["O", "2a", 0.3028, 0, 0.1026], ["O", "2a", 0.447, 0, 0.7496], ["O", "4b", 0.1196, 0.2448, 0.5135]]}}, "notes_on_the_results": {"notes": ["Through its 5 O, Pb shares an edge with 1 Be, and corners with 2 Pb (Pb–O–Pb 138°), 3 Be and 5 Si. Through its 4 O, Be shares an edge with 1 Pb, and corners with 3 Pb and 4 Si. Through its 4 O, Si shares corners with 5 Pb and 4 Be.", "The crystal lies 15 meV per atom above another structure of this formula, one from our own calculations in space group Cc. That structure has a formation energy of −2.554 eV per atom and 12.3 Å³ per atom, and is listed with 14 atoms in its primitive cell. On its own mesh of k-points, that structure's gap is 4.6 eV in r²SCAN.", "No moments survive from a start with parallel spins.", "The band gap is indirect, from the zone-boundary point k = (0.5, 0.5, 0) to the zone-boundary point k = (1, 0, −0.5). The least direct gap lies at the zone-boundary point k = (0.5, 0.5, 0). Here k is in the reciprocal axes of the conventional cell."]}, "run_times": {"relaxation_and_ground_state": ["r²SCAN single point, 3 runs (7 atoms): from 7 s (4×4×4 k-mesh) to 20 s (480 k-points) on 4 vCPUs (Intel Xeon), summing to 38 s.", "r²SCAN relaxation (7 atoms, 105 k-points, 5 steps): 8 s on 4 vCPUs (Intel Xeon).", "r²SCAN single point with band energies, 2 runs (7 atoms, 105 k-points): 9 s (bands at 30 k-points) and 20 s (bands at 185 k-points) on 4 vCPUs (Intel Xeon).", "r²SCAN+SOC single point with band energies (7 atoms, 4×4×4 k-mesh, bands at 12 k-points): 14 s on 4 vCPUs (Intel Xeon).", "r²SCAN+SOC single point with band energies (7 atoms, 4×4×4 k-mesh, with a search for the band edges over many further k-points): 6 s on 16 vCPUs (Intel Xeon).", "Together these used 7.5 vCPU-minutes."]}}